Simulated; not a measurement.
{"subject": "Segregation of H to the coincidence interface of Ru(0001) with Ti-terminated TiN(111)", "series": ["Guests at the coincidence interface of Ru(0001) with Ti-terminated TiN(111), in which the guest changes", "H at the interfaces of Ru (hcp), in which the other material or the faces that meet changes"], "method": "Plane-wave PAW r²SCAN, at a cutoff of 510 eV, with no spin–orbit coupling, zero-point energy or entropy. The periodic cell has 187 sites and one guest for every 1.01 nm² of the interface, 10.8 Å from its images. Its size is fixed, and its second interface, whose atoms are held, is 12.9 Å away across the Ru. The learned potential PET-MAD proposed forms at the interface from 72 starts. r²SCAN relaxed 7 of those forms, mostly the likeliest to be lowest. The perfect crystal, in a cell of 96 sites, was searched likewise. The starts had the guest both on sites and in holes, and an atom that it replaces goes to the perfect crystal. A guest beside a vacancy wasn't tried, and a large one may lie lower there. Nor was it tried on the sites of the TiN or inside that, where it may lie lower. Relaxations ran to 0.015 eV/Å, looser than the program's default, on 4 k-points with a Gaussian smearing of 0.25 eV. Each energy is a single point on 25 k-points, at a smearing of 0.15 eV, with a search for lower electronic states, extrapolated to no smearing. In those the program solves a few k-points and interpolates to the rest, which isn't its default, and the search's trials take a coarser mesh. The other cells' meshes are about as dense. The other methods are such single points on r²SCAN's lowest structures, scaled to their own volume of Ru: PBEsol (480 eV, lengths × 0.9954) and RPBE (480 eV, lengths × 1.0116). Neighbours are an element's atoms up to 1.25 times as far as its nearest. A segregation energy is a form's energy less that of the guest's lowest form in the perfect crystal, so a negative one means that the interface binds it. Whether the guest would dissolve or precipitate isn't tested.", "known_errors": "In our tests on 6 cases at interfaces, twice the area moved the lowest segregation energy by 0.04 eV on average (8% of the mean size, and at most 0.11 eV), and the change in the work of separation by 0.07 eV on average (8% of the mean size, and at most 0.18 eV). Harder searches on other potentials found a form over 0.05 eV lower, in the bulk or at the interface, in none of 20 random cases, and on the faces in 4 of 20. None of those tests had a compound wire or SiO2. ", "lab_check": "Too few measurements could be compared to pass or fail our segregation energies at interfaces. Against the only one, a loosely measured enthalpy at Al's interface with Al₂O₃, r²SCAN bound the guest too weakly, by 57% of the measured size.", "clean_interface": {"method": "r²SCAN", "surface_cells_of_wire_and_partner": [16, 13], "angle_between_their_shortest_lattice_vectors_deg": 13.9, "wire_strain_percent": 0, "partner_principal_strains_percent": [0.3, 0.3], "wire_thickness_A": 12.9, "partner_thickness_A": 9.5, "wire_atoms_in_a_full_layer": 16, "wire_atoms_added_at_the_interface": 0, "wires_outer_layers": [{"atoms": 16, "spacing_from_the_partners_first_layer_A": 2.24}], "pairs_across_the_interface": {"Ru-N": {"shortest_A": 3.45}, "Ru-Ti": {"shortest_A": 2.41, "within_3.67_A": {"pairs_per_nm2": 53.3, "mean_A": 2.99}}}, "work_of_separation_J_m2": 5.19, "work_of_parting_one_layer_within_the_wire_J_m2": 4.95, "found_by": "learned potentials' searches over translations and the number of the wire's atoms, with the lowest forms relaxed in r²SCAN. The orientation and termination were chosen, and the interface was kept sharp."}, "in_the_perfect_crystal": [{"form": "interstitial", "r²SCAN": {"nearest_site_of_the_clean_cell_A": 1.89, "guest_to_neighbours_A": {"Ru": [1.93, 1.93, 1.93, 1.93, 1.93, 1.93]}, "guest_Voronoi_volume_A3": 7.2, "largest_move_of_the_host_A": 0.04, "guest_Bader_charge_e": -0.23}}, {"form": "interstitial", "r²SCAN": {"nearest_site_of_the_clean_cell_A": 1.63, "guest_to_neighbours_A": {"Ru": [1.73, 1.73, 1.74, 1.74]}, "guest_Voronoi_volume_A3": 8.0, "largest_move_of_the_host_A": 0.1, "guest_Bader_charge_e": -0.28, "above_the_lowest_eV": 0.48}}], "at_the_interface": [{"form": "interstitial, on the plane", "such_places_per_nm2": 0.99, "r²SCAN": {"nearest_site_of_the_clean_cell_A": 1.94, "guest_to_neighbours_A": {"Ru": [1.97, 1.98, 1.98], "Ti": [2.14, 2.15, 2.15]}, "guest_Voronoi_volume_A3": 9.3, "largest_move_of_the_host_A": 0.04, "guest_Bader_charge_e": -0.46, "segregation_energy_eV": -0.52}}, {"form": "interstitial, on the plane", "such_places_per_nm2": 2.96, "r²SCAN": {"nearest_site_of_the_clean_cell_A": 1.7, "guest_to_neighbours_A": {"Ru": [1.8, 2.02, 2.18], "Ti": [2.0, 2.04, 2.12]}, "guest_Voronoi_volume_A3": 8.4, "largest_move_of_the_host_A": 0.11, "guest_Bader_charge_e": -0.48, "segregation_energy_eV": -0.42}}, {"form": "interstitial, on the plane", "such_places_per_nm2": 2.96, "r²SCAN": {"nearest_site_of_the_clean_cell_A": 1.71, "guest_to_neighbours_A": {"Ru": [1.8, 2.01], "Ti": [2.01, 2.02, 2.04]}, "guest_Voronoi_volume_A3": 8.8, "largest_move_of_the_host_A": 0.09, "guest_Bader_charge_e": -0.49, "segregation_energy_eV": -0.41}}, {"form": "interstitial, 0.2 Å from the plane", "such_places_per_nm2": 2.96, "r²SCAN": {"nearest_site_of_the_clean_cell_A": 1.79, "guest_to_neighbours_A": {"Ru": [1.83, 1.86, 1.89], "Ti": [2.08, 2.09, 2.4], "N": [2.48]}, "guest_Voronoi_volume_A3": 8.1, "largest_move_of_the_host_A": 0.05, "guest_Bader_charge_e": -0.38, "segregation_energy_eV": -0.4}}, {"form": "interstitial, 0.4 Å from the plane, towards the TiN", "such_places_per_nm2": 2.96, "r²SCAN": {"nearest_site_of_the_clean_cell_A": 1.62, "guest_to_neighbours_A": {"Ru": [1.74], "Ti": [1.9, 1.9, 1.92]}, "guest_Voronoi_volume_A3": 8.9, "largest_move_of_the_host_A": 0.12, "guest_Bader_charge_e": -0.55, "segregation_energy_eV": -0.38}}, {"form": "interstitial, 0.5 Å from the plane, towards the TiN", "such_places_per_nm2": 2.96, "r²SCAN": {"nearest_site_of_the_clean_cell_A": 1.58, "guest_to_neighbours_A": {"Ru": [1.7], "Ti": [1.86, 1.87, 1.89]}, "guest_Voronoi_volume_A3": 8.7, "largest_move_of_the_host_A": 0.12, "guest_Bader_charge_e": -0.56, "segregation_energy_eV": -0.36}}], "lowest_form": {"segregation_energy_eV": {"r²SCAN": -0.52, "PBEsol": -0.5, "RPBE": -0.47}, "agreement": "The methods agree on the sign. In r²SCAN, PBEsol and RPBE the interface binds the guest. They span 0.05 eV, or 10% of the largest."}, "cohesion": {"method": "The cell is parted between its two materials by 13 Å of vacuum, with a dipole correction, and relaxed. The change in the work of separation is the guest's energy on the faces less that in its lowest form at the interface (Rice and Wang's measure), so a positive one strengthens it and a negative one embrittles it. This is ideal brittle parting, with no plasticity, and it matters only as far as the guest gathers there. r²SCAN relaxed 4 of the potential's forms on the faces. The two materials stay joined at the cell's second interface.", "lab_check": "This sort missed its lab check, of the sign of a guest's effect on adhesion. With the guest in the lowest form that counted on either face, r²SCAN (in some cases r²SCAN+rVV10) had the right sign in 12 of 13 cases where it lowers a measured adhesion, and in 6 of 11 where it raises one (3 of 11 before we found values on oxides' faces unsound, and stopped counting them). With the guest kept on the wire's face those were 9 of 13 and 9 of 11. Most of the measurements are loose, and a bare face can be far more reactive than a real one.", "doubts": ["Some of these results are doubtful; see the notes after them."], "with_the_guest_on_the_face_of_the_wire": {"form": "added, 1.1 Å beyond the outermost plane of the face of Ru", "r²SCAN": {"guest_to_neighbours_A": {"Ru": [1.9, 1.9, 1.9]}, "largest_move_of_the_host_A": 0.02, "guest_Bader_charge_e": -0.29, "change_in_work_function_eV": 0.01, "segregation_energy_eV": -0.97}, "change_in_work_of_separation_eV_per_guest": {"r²SCAN": -0.46, "PBEsol": -0.42, "RPBE": -0.43}, "at_this_coverage": {"r²SCAN": {"J_m2": -0.07, "percent_of_the_clean_work": -1.4}}, "agreement": "The methods agree on the sign. In r²SCAN, PBEsol and RPBE it lowers the work of this parting, which isn't the easiest. They span 0.04 eV, or 9% of the largest."}, "with_the_guest_on_the_face_of_the_other_material": {"form": "added, 1.0 Å beyond the outermost plane of the face of TiN", "r²SCAN": {"guest_to_neighbours_A": {"Ti": [1.98, 1.98, 1.98], "N": [2.72, 2.72, 2.72]}, "largest_move_of_the_host_A": 0.01, "guest_Bader_charge_e": -0.73, "change_in_work_function_eV": -0.02, "segregation_energy_eV": -1.64}, "change_in_work_of_separation_eV_per_guest": {"r²SCAN": -1.13, "PBEsol": -1.01, "RPBE": -1.09}, "at_this_coverage": {"r²SCAN": {"J_m2": -0.18, "percent_of_the_clean_work": -3.4}}, "agreement": "The methods agree on the sign. In r²SCAN, PBEsol and RPBE it lowers the work of separation of the interface. They span 0.12 eV, or 11% of the largest."}, "notes_on_the_results": {"doubts": ["In r²SCAN, PBEsol and RPBE, on the faces, the cell without the guest is magnetic, and the guest can change its moments.", "The clean Ru parts more easily within itself, so this isn't where the joint would break, and its own atoms may also gain by staying on the other face."]}}, "structure": {"about": "The lowest form at the interface, relaxed in r²SCAN, in Å, from the guest outwards. The interface is normal to z.", "cell": [[10.817, 0.0, 0.0], [-5.409, 9.368, 0.0], [5.409, -3.123, 22.366]], "atoms": "H 0.00 0.00 0.00; Ru 1.32 -0.84 -1.19; Ru 0.06 1.57 -1.20; Ru -1.40 -0.72 -1.19; Ti -0.52 1.71 1.18; Ti -1.22 -1.31 1.18; Ti 1.75 -0.41 1.18; N -1.69 0.43 2.30; N 1.22 1.24 2.30; N 0.47 -1.68 2.30; Ru 2.73 1.46 -1.07; Ru -0.12 -3.10 -1.07; Ru -2.64 1.65 -1.07; Ti 0.00 0.00 3.50; Ru 1.37 0.77 -3.27; Ru -0.04 -1.58 -3.27; Ru -1.36 0.81 -3.27; Ti -3.37 0.93 1.15; Ti 2.50 2.45 1.15; Ti 0.88 -3.39 1.15; N -0.85 3.37 2.34; N -2.50 -2.43 2.34; N 3.35 -0.95 2.34; Ru 2.67 -3.12 -1.07; Ru 1.35 3.88 -1.07; Ru -4.05 -0.76 -1.07; Ru 4.04 -0.86 -1.08; Ru -1.29 3.94 -1.08; Ru -2.78 -3.08 -1.07; Ru 2.69 -1.57 -3.23; Ru 0.01 3.13 -3.23; Ru -2.72 -1.55 -3.23; Ti 0.83 2.88 3.52; Ti -2.91 -0.73 3.52; Ti -2.09 2.15 3.53; Ti 2.91 0.73 3.53; Ti 2.09 -2.17 3.52; Ti -0.82 -2.89 3.53; Ti -2.54 3.84 1.14; Ti -2.05 -4.12 1.14; Ti 4.60 0.28 1.14; Ti 3.78 -2.64 1.18; N -0.42 1.68 4.75; N 1.66 -0.48 4.76; N -1.24 -1.21 4.76; N -3.76 2.61 2.32; N 4.15 1.94 2.32; N -0.39 -4.57 2.32; N 2.07 4.11 2.34; N -4.60 -0.27 2.34; N 2.53 -3.85 2.34; Ru 2.71 3.09 -3.22; Ru 1.32 -3.90 -3.21; Ru -4.04 0.80 -3.21; Ru 4.08 0.77 -3.21; Ru -1.38 -3.92 -3.21; Ru -2.72 3.15 -3.21; Ru 1.35 -0.79 -5.36; Ru -1.37 -0.78 -5.36; Ru 0.00 1.57 -5.36; Ru -5.37 1.57 -1.05; Ru -4.09 3.94 -1.05; N 2.49 2.41 4.77; N -3.34 0.95 4.77; N 0.84 -3.37 4.77; Ru 2.72 1.56 -5.34; Ru -0.02 -3.14 -5.34; Ru -2.72 1.58 -5.34; Ti -1.67 0.47 6.01; Ti 0.43 -1.68 6.01; Ti 1.24 1.21 6.01; Ti 4.98 -1.45 3.54; Ti 3.74 3.62 3.53; Ti -5.01 1.43 3.53; Ti 1.26 -5.06 3.53; Ru 5.40 -3.12 -1.09; Ti -5.41 3.12 1.15; Ru 4.04 -3.90 -3.20; Ru 5.41 -1.56 -3.20; N -2.49 3.83 4.78; N 4.57 0.24 4.78; N -2.07 -4.08 4.78; N 3.74 -2.65 4.79; N 5.41 -3.12 2.37; Ru 4.06 -0.78 -5.33; Ru 2.69 -3.13 -5.33; Ru 1.36 3.90 -5.33; Ru -1.36 3.91 -5.33; Ru -4.07 -0.77 -5.33; Ru -2.72 -3.13 -5.33; Ti -0.83 3.36 6.02; Ti 3.32 -0.96 6.02; Ti -2.50 -2.40 6.02; Ti 4.17 -4.33 3.54; Ru -5.41 3.12 -3.18; Ti 6.65 -1.95 1.18; N 0.00 0.00 7.18; Ti -3.74 2.62 6.01; Ti 4.14 1.93 6.01; Ti -0.40 -4.56 6.01; Ti 2.50 -3.86 6.02; Ti 5.81 -4.78 1.18; Ru -0.01 -1.57 -7.47; Ru 1.36 0.78 -7.48; Ru -1.36 0.79 -7.48; Ru -5.41 1.57 -5.33; Ru -4.07 3.90 -5.33; N 2.88 0.72 7.20; N -2.07 2.13 7.20; N -0.81 -2.86 7.20; N 0.85 2.87 7.21; N 2.06 -2.17 7.21; N -2.91 -0.70 7.21; N -5.41 3.12 4.77; Ru -6.79 3.86 -1.05; Ru 2.71 -1.58 -7.49; Ru 0.01 3.14 -7.49; Ru -2.73 -1.56 -7.49; Ru 5.40 -3.12 -5.32; N 6.65 -1.92 4.79; Ru 6.75 -3.91 -3.20; Ti -0.40 1.65 8.36; Ti 1.63 -0.49 8.36; Ti -1.24 -1.17 8.36; Ru -2.70 3.13 -7.50; Ru -4.07 0.78 -7.50; Ti 6.23 -0.24 6.02; Ti 7.08 -3.59 3.54; Ti 5.41 -3.12 6.06; N 4.94 -1.45 7.25; N 3.76 3.63 7.23; N -5.02 1.44 7.23; N 1.26 -5.07 7.23; N 5.83 -4.80 4.79; Ti 2.54 2.40 8.41; Ti -3.35 1.00 8.41; Ti 0.81 -3.41 8.41; Ru -1.35 5.46 -7.50; Ru -5.42 -1.57 -7.50; N 4.19 -4.36 7.25; Ru -6.76 3.90 -5.33; Ti 3.66 -2.72 8.38; Ti 4.53 0.26 8.40; Ru 0.02 1.57 -9.56; Ru -1.38 -0.76 -9.56; Ru 1.35 -0.81 -9.56; Ru -5.41 3.12 -7.50; Ru 2.71 1.55 -9.59; Ru -2.70 1.57 -9.59; Ru -0.01 -3.13 -9.59; Ru -4.06 5.46 -7.50; Ru -6.76 0.77 -7.50; Ru 4.04 -0.80 -9.61; Ru -2.72 -3.10 -9.61; Ru -1.33 3.90 -9.61; Ti -5.41 3.12 8.39; Ru 2.71 -3.15 -9.61; Ru 1.37 3.92 -9.61; Ru -4.09 -0.77 -9.61; Ti 2.92 -5.57 8.40; Ru 0.00 0.00 10.63; N 7.09 -3.56 7.25; Ti 6.63 -1.82 8.38; Ru 1.28 2.31 10.62; Ru -2.64 -0.04 10.62; Ru 1.36 -2.27 10.62; Ru -1.36 2.37 10.61; Ru 2.73 -0.01 10.61; Ru -1.37 -2.36 10.61; Ti 7.50 -5.28 6.02; Ru -4.05 3.89 -9.62; Ru -5.42 1.56 -9.62; Ti 5.92 -4.84 8.38; Ru -8.11 3.13 -7.50; Ru 5.41 -3.12 -9.64; Ru -6.78 5.46 -7.50; Ru 4.08 2.30 10.59; Ru -4.04 2.38 10.59; Ru -0.05 -4.69 10.59; Ru 4.10 -2.29 10.72; Ru 2.67 -4.58 10.62; Ru 5.52 -0.03 10.62; Ru -6.76 3.91 -9.62; Ti 8.77 -4.06 8.40; Ru 5.34 -4.67 10.72; Ru 6.78 -2.41 10.72; Ru -9.47 5.47 -7.50; Ru 8.03 -4.77 10.62"}, "run_times": ["relaxations with the learned potential PET-MAD, which propose the guest's sites, 3 runs (96 to 187 atoms): 67 to 488 s each on 16 vCPUs (AMD EPYC).", "r²SCAN relaxation, 5 runs (96 to 187 atoms): 80 to 395 s each on 8 vCPUs (AMD EPYC).", "r²SCAN single point, with a search for lower electronic states, in the DFT code, 3 runs (96 to 97 atoms): 664 to 956 s each on 8 vCPUs (AMD EPYC).", "PBEsol stresses of the perfect crystal, for its lattice, in the DFT code (2 atoms): 13 s on 16 vCPUs (AMD EPYC).", "PBEsol single point, with a search for lower electronic states, in the DFT code, 2 runs (96 to 97 atoms): 562 to 578 s each on 8 vCPUs (AMD EPYC).", "RPBE stresses of the perfect crystal, for its lattice, in the DFT code (2 atoms): 13 s on 16 vCPUs (AMD EPYC).", "RPBE single point, with a search for lower electronic states, in the DFT code, 2 runs (96 to 97 atoms): 537 to 588 s each on 8 vCPUs (AMD EPYC, Intel Xeon).", "r²SCAN relaxation, 14 runs (187 to 188 atoms): 13 to 51 s each on one H200.", "r²SCAN single point, with a search for lower electronic states, in the DFT code, 10 runs (187 to 188 atoms): 74 to 123 s each on one H200.", "PBEsol single point, with a search for lower electronic states, in the DFT code, 4 runs (187 to 188 atoms): 44 to 73 s each on one H200.", "RPBE single point, with a search for lower electronic states, in the DFT code, 3 runs (188 atoms): 51 to 80 s each on one H200.", "RPBE single point, with a search for lower electronic states, in the DFT code, 2 runs (187 atoms): 42 to 76 s each on one H100.", "PBEsol single point, with a search for lower electronic states, in the DFT code (187 atoms): 51 s on one H100."]}